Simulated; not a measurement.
{"formula": "WMoSe4", "space_group": "P-6m2", "property": "band gap", "method": {"name": "HSE06, without phonons or spin–orbit coupling, but for the values that name the coupling", "program": "dft", "known_error": "In our tests on 150 semiconductors to which it gave 1 to 4 eV, HSE06 missed the measured gap by 0.3 eV on average, and was up to about 1 eV too narrow in ionic ones."}, "notes": ["HSE06's band edges were sought on its k-mesh, at points where the ground state's bands lie at or near their edges, and where its own levels pointed to a narrower gap. So a place that symmetry doesn't fix is usually taken from those bands, and is only rough.", "The change that spin–orbit coupling makes to the gap is from HSE06 made self-consistent with it.", "In our tests on 16 gaps under 4 eV, HSE06 with the coupling was 0.2 eV narrower than measured on average, and it can be 1 eV narrower in an ionic crystal.", "Coordinates of k are in the reciprocal axes of the conventional cell."], "structure": {"cell": {"a": 3.302, "c": 13.122}, "sites": [["W", "1a", 0, 0, 0], ["Mo", "1d", "1/3", "2/3", 0.5], ["Se", "2g", 0, 0, 0.3736], ["Se", "2h", "1/3", "2/3", 0.1269]], "relaxed_in": "r²SCAN+rVV10", "starting_structure": "a calculated one from the Alexandria database"}, "values": {"band_gap_eV": 1.42, "gap_type": "indirect", "valence_top_at": "Γ", "conduction_bottom_at": "near k = (0.18, 0.18, 0)", "least_direct_gap_eV": 1.67, "least_direct_gap_at": "K", "band_gap_with_spin_orbit_eV": 1.3, "least_direct_gap_with_spin_orbit_eV": 1.36}, "measured": ["Measured on Mo0.5W0.5Se2 (monolayer, P63/mmc): optical gap 1.57 eV (monolayer, 300 K, photoluminescence).", "Measured on Mo0.5W0.5Se2 (monolayer, P63/mmc): optical gap 1.65 eV (monolayer, 12 K, photoluminescence).", "Measured on MoWSe4 (alloy, P63/mmc): smallest direct gap 1.6 eV (80 K, reflectance).", "Measured on MoWSe4 (alloy, P63/mmc): smallest direct gap 1.56 eV (optical absorption at room temperature)."], "ground_state": {"method": "r²SCAN+rVV10", "program": "dft", "energy_above_hull_meV_per_atom": 1, "band_gap_eV": 1.02, "band_gap_with_spin_orbit_eV": 0.96, "magnetic_order": "none"}, "run_times": {"this_property": ["HSE06 single point with band energies, 2 runs (6 atoms): 13 s (50 k-points, bands at 2 k-points) and 20 s (128 k-points, bands at 3 k-points) on 16 vCPUs (AMD EPYC).", "HSE06+SOC single point with band energies (6 atoms, 50 k-points, bands at 2 k-points): 64 s on 16 vCPUs (AMD EPYC).", "Together these used 26 vCPU-minutes."]}}